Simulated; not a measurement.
{"property": "adsorption energy", "adsorbate": "MeNH2", "adsorbate_name": "methylamine", "adsorbate_formula": "CH5N", "surface": "bare Ru(0001)", "series": ["Adsorption of ammonia and the methylamines on bare Ru(0001), changing the number of methyl groups", "Adsorption of ammonia and the primary amines, RNH2, on bare Ru(0001), changing the group R", "Adsorption of MeNH2 on the close-packed faces of bare metals, changing the metal", "Adsorption of MeNH2 on the metals, nitrides and oxides that meet in selective deposition, changing the surface", "Adsorption of MeNH2 on Ru(0001), changing how the surface is ended"], "definition": "The energy of the slab with one adsorbate, less those of the relaxed clean slab and the free adsorbate, so that a negative one means binding. It has no zero-point, thermal or spin–orbit term.", "method": "Plane-wave PAW DFT, with a dipole correction and Gaussian smearing of 0.2 eV, extrapolated to none. r²SCAN+rVV10 relaxed the slabs at a cutoff of 570 eV with a shifted 2×2 mesh, and their energies are single points with a shifted 3×3 mesh. rev-vdW-DF2, vdW-DF2 and RPBE each relaxed the lowest structure and its references again, with no search of its own (so a looser form may be lower in it) and with the slab scaled to its own lattice, at 510 eV (570 for vdW-DF2). The free adsorbate is in a box, at Γ with 0.01 eV of smearing. The DFT code's cutoffs are the middle of a smooth edge, and its single points have its search for lower electronic states. The slab's runs have no spin.", "slab": "The slab was cut from the bulk crystal, with 4 atomic layers. The lowest 2 are held at the bulk's places. Its cell has 64 Ru, and one adsorbate on one side, which is 0.99 per nm².", "search": "The learned potential PET-MAD with D3 and another learned potential proposed poses from 240 starts and 48 further moves. DFT took a few steps in 7 trials, and went on to relax 1. The search was for the whole molecule, and didn't look for its reactions, whose products may lie much lower. Starts were put in contact, so a barrier may lie between the gas and a structure here.", "known_errors": "Against 16 measured energies of NH₃ and small organic molecules on Cu, Ag, Au and Pt, r²SCAN+rVV10 failed our check. It missed them by 0.22 eV on average (31% of their mean), always binding too strongly, and changes between like cases by 0.22 eV (42%). The other methods' errors in the energies were 11% in rev-vdW-DF2, 34% in vdW-DF2 and 55% in RPBE (4 cases). Against the RPA on its own structures, on Cu, Ru, Mo and TiN, r²SCAN+rVV10 bound molecules more strongly by 0.42 eV on average (44%, in 38 cases), and atoms and radicals by 0.45 eV (12%, in 17). rev-vdW-DF2 did so by 21% and 13%. In 70 random cases, two searches that were at least as thorough as this one differed by over 0.05 eV in five (by up to 1.2 eV, or about 50%), and in a sixth only one of them found a minimum with the molecule whole. So a lower structure is missed in a few per cent or more. In 25 cases, 1.3 to 2 times the area moved the energy by 0.02 eV on average (1%), and 0.19 at most. On ten metallic faces two more held layers moved CO's and O's energies by 0.06 eV on average (2%), and by 0.13 at most.", "adsorption_energy_eV": {"r²SCAN+rVV10": -1.52, "rev-vdW-DF2": -1.38, "vdW-DF2": -1.05, "RPBE": -0.68}, "agreement": "The 4 functionals agree on the sign. They span 0.84 eV, or 55% of r²SCAN+rVV10's value.", "log10_of_the_desorption_rate_per_s": {"about": "Only an estimate, which takes the binding energy for the barrier. Its prefactor of 1e15 per second is assumed, and could be off by two or three powers of ten. Each 0.1 eV of error in the energy is about another, and r²SCAN+rVV10 mostly binds too strongly, so the true rate is probably higher, and may lie outside the range. A reaction may come first.", "150 °C": {"r²SCAN+rVV10": -3, "range_over_the_functionals": [-3, 7]}, "300 °C": {"r²SCAN+rVV10": 2, "range_over_the_functionals": [2, 9]}}, "in_r²SCAN+rVV10": {"geometry": {"about": "A bond here is a distance within 0.4 Å of the sum of two covalent radii, or 0.3 Å with H.", "binding": "Its N is bonded to 1 Ru of the surface.", "bonds_to_the_surface": {"adsorbate N (which had bonds to 1 C and 2 H) to surface Ru": {"ang": [2.2], "bond_index_ICOBI": [0.36]}}, "height_of_its_lowest_N_over_the_outermost_Ru_ang": 2.26, "its_most_changed_bonds_free_and_adsorbed_ang": {"C–N": [[1.462, 1.476]], "C–H": [[1.098, 1.091], [1.09, 1.094], [1.09, 1.092]], "N–H": [[1.012, 1.017], [1.012, 1.017]]}, "angles_free_and_adsorbed_deg": {"at its bonded N": [[106.2, 110.2, 110.2], [106.4, 110.0, 110.0]]}, "largest_move_in_the_slab_but_for_H_ang": {"Ru": 0.06}, "shortest_distance_to_its_periodic_images_ang": 7.87}, "parts_of_the_energy_eV": {"straining_the_slab": 0.05, "straining_the_adsorbate": 0.02, "joining_the_two_in_those_shapes": -1.59}, "rVV10's_term_within_the_whole_eV": -0.3, "bader_charges_e": {"net_on_the_adsorbate's_atoms": 0.12, "at_its_closest_bonds_before_and_after": {"adsorbate N (which had bonds to 1 C and 2 H)": [-1.03, -1.06], "surface Ru": [-0.06, 0.12]}}, "dipole_of_the_free_adsorbate_debye": 1.31, "work_function_clean_and_covered_eV": [5.15, 4.18], "d_band_centre_of_the_clean_site_from_the_fermi_level_eV": {"Ru": -1.59}, "structure": {"about": "In Å, from the slab's nearest atom, with z along the outward normal.", "cell_ang": [[10.788, 0.0, 0.0], [-5.394, 9.343, 0.0], [0.0, 0.0, 23.0]], "adsorbate": ["C 0.00 1.20 2.97", "N 0.00 -0.06 2.20", "H 0.89 1.79 2.70", "H -0.88 1.78 2.70", "H 0.00 1.01 4.04", "H -0.81 -0.61 2.44", "H 0.82 -0.61 2.44"], "nearest_atoms_of_the_slab": ["Ru 0.00 0.00 0.00", "Ru 1.37 2.35 -0.07", "Ru -1.37 2.35 -0.07", "Ru 1.36 -2.36 -0.07", "Ru -1.36 -2.37 -0.07", "Ru 2.72 -0.01 -0.07", "Ru -2.72 -0.01 -0.07", "Ru 0.00 4.66 -0.06", "Ru 4.04 2.33 -0.06", "Ru -4.04 2.33 -0.06"]}}, "as_the_other_functionals_relaxed_it": {"rev-vdW-DF2": {"lattice_longer_by_percent": 0.5, "bond_from_its_N_to_Ru_ang": 2.21}, "vdW-DF2": {"lattice_longer_by_percent": 3.6, "bond_from_its_N_to_Ru_ang": 2.31}, "RPBE": {"lattice_longer_by_percent": 1.4, "bond_from_its_N_to_Ru_ang": 2.27}}, "orbital_levels_from_the_vacuum_eV": {"about": "An empty level within 1.2 eV of the vacuum is left out.", "r²SCAN+rVV10": {"free_adsorbate": {"highest_filled": -5.67}}}, "runs_below": "They are those on the slab with its adsorbate, and any that ran out of memory. The references' had like inputs, and are left out with their warnings. The first steps were stopped after six on purpose, which the DFT code can call a failure.", "run_times": ["relaxations with a learned potential, and not DFT (71 atoms): 22 s on one shared H100.", "search for poses with the learned potential PET-MAD-S 1.6.0 and D3 (71 atoms): 614 s on 16 vCPUs (Intel Xeon).", "r²SCAN+rVV10 first steps from several poses in the DFT code, 2 runs (71 atoms): 653 to 834 s each on 8 vCPUs (AMD EPYC, Intel Xeon).", "r²SCAN+rVV10 single point (71 atoms): 519 s on 8 vCPUs (AMD EPYC).", "rev-vdW-DF2 relaxation (71 atoms): 201 s on 8 vCPUs (Intel Xeon).", "rev-vdW-DF2 single point (71 atoms): 71 s on 8 vCPUs (AMD EPYC).", "vdW-DF2 relaxation (71 atoms): 442 s on 8 vCPUs (Intel Xeon).", "vdW-DF2 single point (71 atoms): 103 s on 8 vCPUs (AMD EPYC).", "RPBE relaxation (71 atoms): 189 s on 8 vCPUs (AMD EPYC).", "RPBE single point (71 atoms): 111 s on 8 vCPUs (Intel Xeon)."]}